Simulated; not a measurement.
{"formula": "MgPd9Al2", "space_group": "P4/mmm", "property": "electric field gradients and quadrupole couplings", "method": {"name": "r²SCAN", "program": "our DFT code", "known_error": "In our tests on 74 crystals, 83 quadrupole couplings of various elements lay typically 10% from the measured ones, and within 25% four times in five, though small ones can be far off."}, "notes": ["The gradients are for atoms at rest. Vzz is the tensor's principal value of largest size. A coupling is the size of eQVzz/h, for the isotope's tabulated quadrupole moment Q (Stone, IAEA, INDC(NDS)-0833, 2021). A site's number counts its element's sites in the structure's order."], "caution": "Some of these results are doubtful; see the notes after them.", "structure": {"cell": {"a": 3.907, "c": 11.583}, "sites": [["Mg", "1a", 0, 0, 0], ["Pd", "1c", 0.5, 0.5, 0], ["Pd", "2e", 0, 0.5, 0.5], ["Pd", "2h", 0.5, 0.5, 0.3363], ["Pd", "4i", 0, 0.5, 0.1732], ["Al", "2g", 0, 0, 0.3343]], "relaxed_in": "r²SCAN", "starting_structure": "a calculated one from the Alexandria database"}, "values": {"sites": {"Mg": {"Vzz_1e21_V_per_m2": 0.2, "asymmetry": 0.0, "isotope": "25Mg", "quadrupole_coupling_size_MHz": 0.955, "highest_NQR_line_MHz": 0.287}, "Pd1": {"Vzz_1e21_V_per_m2": -3.31, "asymmetry": 0.0, "isotope": "105Pd", "quadrupole_coupling_size_MHz": 52.9, "highest_NQR_line_MHz": 15.9}, "Pd2": {"Vzz_1e21_V_per_m2": -4.27, "asymmetry": 0.31, "isotope": "105Pd", "quadrupole_coupling_size_MHz": 68.2, "highest_NQR_line_MHz": 20.1}, "Pd3": {"Vzz_1e21_V_per_m2": -2.72, "asymmetry": 0.0, "isotope": "105Pd", "quadrupole_coupling_size_MHz": 43.5, "highest_NQR_line_MHz": 13.0}, "Pd4": {"Vzz_1e21_V_per_m2": -3.38, "asymmetry": 0.11, "isotope": "105Pd", "quadrupole_coupling_size_MHz": 53.9, "highest_NQR_line_MHz": 16.1}, "Al": {"Vzz_1e21_V_per_m2": -0.17, "asymmetry": 0.0, "Vzz_axis": "along c", "isotope": "27Al", "quadrupole_coupling_size_MHz": 0.586, "highest_NQR_line_MHz": 0.176}}}, "ground_state": {"method": "r²SCAN", "program": "our DFT code", "energy_above_hull_meV_per_atom": 37, "magnetic_order": "none"}, "notes_on_the_results": {"notes": ["At Al, a coarser mesh of k-points changes the gradient by 11%.", "By Löwdin's projections, Al's p orbital along the axis of Vzz holds 0.71 electrons, and the two across it 0.68 each on average. These counts move charge from anions to cations, so they compare only between sites with like neighbours, and to about 0.03 electron. In our tests an imbalance of under 0.2 electron followed the gradient poorly.", "The gradient at Pd1, Pd2, Pd3 and Pd4 is what is left of large parts that cancel. In our repeats of gradients over 0.3 × 10²¹ V/m² that passed our other checks, our DFT code's and VASP's sizes differed by over a quarter at 3 of 36 sites of Pd and 12 of 55 of Pt.", "At Mg, Pd1, Pd2, Pd3 and Pd4, a coarser mesh of k-points may change the gradient by up to a quarter, or by 0.04 × 10²¹ V/m² where it is small."]}, "run_times": {"this_property": ["Our DFT code, r²SCAN single point with electric field gradients (12 atoms, 1,024 k-points): 17 s on 16 vCPUs (AMD EPYC).", "Our DFT code, r²SCAN single point with electric field gradients (12 atoms, 486 k-points): 16 s on 4 vCPUs (AMD EPYC).", "Our DFT code, r²SCAN single point (12 atoms, 486 k-points): 21 s on 4 vCPUs (AMD EPYC).", "Together these used 7.0 vCPU-minutes."]}}